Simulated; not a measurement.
{"formula": "TaCl4", "space_group": "C2/m", "property": "relaxed structure and ground state", "method": {"name": "r²SCANh", "program": "dft", "in_general": "The crystal is relaxed with density functional theory in a plane-wave PAW code, using r²SCANh, a hybrid of r²SCAN with a tenth of exact exchange, with spin. DFT starts from a learned potential's guess (PET-MAD or PET-OMat) where that lies near the starting structure, and from the starting structure too where the guess goes far. A few collinear magnetic orders are tried wherever a moment survives, and the relaxation keeps the starting symmetry unless such an order lowers it. All this is at 0 K, for perfectly ordered crystals, without zero-point energy, spin–orbit coupling, a Hubbard U or long-range dispersion forces. Here r²SCAN relaxes each crystal first and searches its magnetic orders. r²SCANh then relaxes it again on a coarser k-mesh, and its energy is corrected to the usual mesh by the change that r²SCAN shows between the two. That leaves an error of about 2 meV per atom in an insulator, and up to 20 in a metal. Where both functionals give a crystal no moments and a gap of over 0.15 eV, and r²SCAN shows that the coarser mesh displaces its structure, that is corrected in the same way."}, "values": {"volume_Å3_per_atom": 26.21, "density_g_per_cm3": 4.09, "formation_energy_eV_per_atom": -1.578, "band_gap_eV": 2.12, "least_direct_gap_eV": 2.14, "magnetic_order": "none"}, "structure": {"cell": {"a": 12.251, "b": 6.775, "c": 8.409, "beta": 131.31}, "sites": [["Ta", "4g", 0, 0.2178, 0], ["Cl", "4i", 0.2072, 0, 0.1763], ["Cl", "4i", 0.3209, 0, 0.8475], ["Cl", "8j", 0.0251, 0.2444, 0.2955]], "relaxed_in": "r²SCANh", "starting_structure": "a measured one from the Crystallography Open Database", "before_relaxation": {"space_group": "C2/m", "cell": {"a": 11.898, "b": 6.775, "c": 8.145, "beta": 131.53}, "sites": [["Ta", "4g", 0, 0.2203, 0], ["Cl", "4i", 0.2129, 0, 0.1855], ["Cl", "4i", 0.3129, 0, 0.8363], ["Cl", "8j", 0.023, 0.2438, 0.3017]]}}, "measured": ["Measured at an unlisted temperature: a = 11.898 Å, b = 6.775 Å, c = 8.145 Å and β = 131.53° (Zeitschrift für Kristallographie 211, 818, 1996; COD 8103875). The relaxed volume is 6.7% larger. In the measured cell, the relaxed fractional coordinates put every atom within 0.08 Å of its measured place."], "notes_on_the_results": {"notes": ["Relaxed TaCl₄: space group C2/m, 10 atoms in the primitive cell, 26.21 Å³ per atom, 4.09 g/cm³", "Neighbours: Ta has 6 Cl (2 at 2.30, 2 at 2.42 and 2 at 2.53 Å) and 1 Ta at 2.95 Å [TaCl₆ octahedron, angles 82 to 105°]. Cl1 has 2 Ta at 2.42 Å (75° apart). Cl2 has 2 Ta at 2.53 Å (98° apart). Cl3 has 1 Ta at 2.30 Å.", "The strongest bonds, judged by their lengths, form chains, and the shortest contact between those is Cl–Cl at 3.74 Å.", "Formation energy: −1.578 eV per atom, from bcc Ta (space group Im-3m) and Cl₂ molecules.", "Magnetism: no moments.", "r²SCAN had relaxed the crystal to 26.20 Å³ per atom.", "Band gap (r²SCANh): 2.12 eV, indirect, from a point near k = (0.44, 0, −0.67) to Γ. The least direct gap is 2.14 eV, at Γ. On this structure r²SCAN's gap is 1.45 eV, and its least direct gap is 1.47 eV. Here k is in the reciprocal axes of the conventional cell."]}, "run_times": {"this_calculation": ["r²SCAN single point, 3 runs (10 atoms): from 4 s (3×3×3 k-mesh) to 11 s (192 k-points) on 4 vCPUs (Intel Xeon), summing to 25 s.", "r²SCAN relaxation (10 atoms, 45 k-points, 9 steps): 19 s on 4 vCPUs (Intel Xeon).", "r²SCAN relaxation (10 atoms, 144 k-points, 2 steps): 12 s on 16 vCPUs (Intel Xeon).", "r²SCANh relaxation (10 atoms, 3×3×3 k-mesh, 7 steps): 71 s on 16 vCPUs (Intel Xeon).", "r²SCAN single point with band energies, 2 runs (10 atoms, 45 k-points): 5 s (bands at 16 k-points) and 9 s (bands at 69 k-points) on 4 vCPUs (Intel Xeon).", "r²SCANh single point with band energies (10 atoms, 4×4×4 k-mesh, bands at 1 k-point): 43 s on 16 vCPUs (Intel Xeon).", "Together these used 37 vCPU-minutes."]}}